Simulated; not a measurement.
{"formula": "Ti6Ir7Ga16", "space_group": "Fm-3m", "property": "Mössbauer parameters", "of": {"nucleus": "193Ir"}, "method": {"name": "r²SCAN", "program": "dft", "known_error": "These runs use's own PAW data, which differ from the ground state's."}, "notes": ["Spin–orbit coupling is left out, which can move the gradients at and beside Ir. In our tests it moved some heavy elements' by next to nothing, and Bi's in Bi₂Se₃ by over half."], "caution": "Some of these results are doubtful; see the notes after them.", "values": {"sites": {"Ir1": {"isomer_shift_mm_per_s": 0.4, "quadrupole_splitting_mm_per_s": 0}, "Ir2": {"isomer_shift_mm_per_s": 0.04, "quadrupole_splitting_mm_per_s": -1.48, "Vzz_1e21_V_per_m2": -8.74, "asymmetry": 0.78, "Vzz_axis": "along ⟨110⟩"}}, "mean_isomer_shift_mm_per_s": 0.09}, "structure": {"cell": {"a": 12.125}, "sites": [["Ti", "24e", 0.3164, 0, 0], ["Ir", "4a", 0, 0, 0], ["Ir", "24d", 0, 0.25, 0.25], ["Ga", "32f", 0.1224, 0.1224, 0.1224], ["Ga", "32f", 0.3491, 0.3491, 0.3491]], "relaxed_in": "r²SCAN", "starting_structure": "a calculated one from the Materials Project"}, "ground_state": {"method": "r²SCAN", "program": "dft", "energy_above_hull_meV_per_atom": 74, "magnetic_order": "none"}, "notes_on_the_results": {"notes": ["The parameters are for atoms at rest. Velocities are for the γ ray of 73 keV. The splitting has the sign of eQVzz, for the ground level's tabulated quadrupole moment Q of +751 mb (Stone, IAEA, INDC(NDS)-0833, 2021). A site's number counts its element's sites in the structure's order.", "At Ir2, a coarser mesh of k-points changes the quadrupole splitting by 0.08 mm/s.", "By Löwdin's projections in the DFT code, Ir1's d orbitals hold 8.24 electrons; Ir2's d orbitals hold 8.13 electrons, and dxy + dx²−y² − (dxz + dyz)/2 − dz² is +0.01, with z along the axis of Vzz. These counts move charge from anions to cations, so they compare only between sites with like neighbours, and to about 0.03 electron. A positive imbalance makes Vzz more positive, but uneven p orbitals, which aren't counted, often outweigh it.", "The isomer shift is against Ir metal, from the density at the nucleus by a straight line that is fitted to the measured shifts of 7 sites. So few sites make the known error itself unsure, and five of them are complex ions, which we calculated in salts of our own choice."]}, "run_times": {"this_property": ["r²SCAN single point with electric field gradients (29 atoms, 6×6×6 k-mesh): 25 s on 4 vCPUs (Intel Xeon).", "r²SCAN single point with electric field gradients on a coarser k-mesh as a check (29 atoms, 5×5×5 k-mesh): 20 s on 4 vCPUs (Intel Xeon).", "r²SCAN single point (29 atoms, 6×6×6 k-mesh): 21 s on 16 vCPUs (AMD EPYC).", "Together these used 8.6 vCPU-minutes."]}}